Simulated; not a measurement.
{"formula": "K8I3BrCl4", "space_group": "R-3m", "property": "refractive index and optical absorption", "method": {"name": "r²SCAN with spin–orbit coupling, by independent particles, with the shift that would give HSE06's gap without the coupling, and without excitons, local fields or phonons", "program": "dft", "known_error": "In our tests it missed 15 measured gaps of compounds of Tl, Pb or Bi by 0.4 eV on average, mostly too low, and eight refractive indices were 4% too high."}, "notes": ["Each transition is smeared by 0.1 eV, which limits how well an onset is placed.", "The onsets rest on HSE06's gap, which is too narrow in such halides, and leave out excitons, which lower a real edge and so take back part of that error. In our tests on five, that gap lay from 1.5 eV under the measured edge of absorption to 0.3 above it.", "The remaining notes are on the crystal's structure and ground state.", "The gap of a halide in r²SCAN+rVV10 is typically 25 to 35% too narrow, by our tests.", "With spin–orbit coupling a gap in r²SCAN+rVV10 is usually too narrow, so it needn't be nearer the real one than the gap without."], "values": {"refractive_index_at_long_wavelengths": 1.64, "electronic_permittivity": 2.68, "refractive_index_at_589_nm": 1.67, "refractive_index_at_589_nm_by_polarisation": {"across c": 1.66, "along c": 1.67}, "birefringence_at_long_wavelengths": 0.005, "birefringence_at_589_nm": 0.005, "abbe_number": 34, "onset_of_direct_absorption_at_1_per_μm_eV": 4.98, "onset_above_band_gap_eV": 0.24, "onset_of_direct_absorption_at_10_per_μm_eV": 6.23, "direct_absorption_at_589_nm_per_μm": 0, "efficiency_of_an_ideal_solar_cell_0.5_μm_thick_by_direct_absorption_percent": 0.0}, "structure": {"cell": {"a": 9.272, "c": 22.8}, "sites": [["K", "6c", 0, 0, 0.2604], ["K", "18h", 0.1628, 0.8372, 0.5914], ["I", "9d", 0.5, 0, 0.5], ["Br", "3b", 0, 0, 0.5], ["Cl", "3a", 0, 0, 0], ["Cl", "9e", 0.5, 0, 0]], "relaxed_in": "r²SCAN+rVV10", "starting_structure": "a calculated one from the Alexandria database"}, "ground_state": {"method": "r²SCAN+rVV10", "program": "dft", "energy_above_hull_meV_per_atom": 19, "magnetic_order": "none"}, "notes_on_the_results": {"notes": ["Every transition is moved up by 0.45 eV, which without the coupling would make the least direct gap 5.03 eV, as in HSE06. The coupling narrows r²SCAN's least direct gap by 0.28 eV, to 4.29 eV, which the shift makes 4.74 eV. It narrows r²SCAN's band gap by 0.28 eV, and the same change turns the 5.03 eV in HSE06 into 4.74 eV. The calculated cell is nearly 4 copies of a smaller one, whose bands it folds together, so the least direct gap here may be an indirect gap of that smaller cell.", "Some polarisation reaches 1 per μm at 4.90 eV, and at 5.12 eV all of them do, a spread of 0.22 eV. By axis, it is first reached at 4.90 eV across c and 5.12 eV along c.", "Up to 12 eV, the mean ε₂, smoothed by 0.1 eV, has a peak of 3.9 at 9.2 eV.", "Without the coupling, by the same functional and shift, absorption would reach 1 per μm at 5.13 eV, which is 0.10 eV above its band gap of 5.03 eV; the spread between polarisations would be 0.45 eV; the index at 589 nm would be 1.66; the Abbe number would be 34.7; a film's efficiency would be 0.0%."]}, "run_times": {"this_property": ["r²SCAN single point, 2 runs (16 atoms): 18 s (16 k-points) and 28 s (4×4×4 k-mesh) on 4 vCPUs (Intel Xeon).", "r²SCAN single point with band energies (16 atoms, 16 k-points, bands at 30 k-points): 11 s on 16 vCPUs (Intel Xeon).", "r²SCAN single point with band energies (16 atoms, 16 k-points, bands at 7 k-points): 19 s on 4 vCPUs (Intel Xeon).", "HSE06 single point (16 atoms, 2×2×2 k-mesh): 16 s on 16 vCPUs (Intel Xeon).", "r²SCAN+SOC single point with band energies (16 atoms, 16 k-points, with a search for the band edges over many further k-points): 26 s on 16 vCPUs (Intel Xeon).", "r²SCAN+SOC single point with independent-particle optics (16 atoms, 50 k-points, 1,350-point k-mesh for the optics, 352 bands): 13 min on 16 vCPUs (Intel Xeon).", "r²SCAN single point with independent-particle optics (16 atoms, 50 k-points, 1,350-point k-mesh for the optics, 176 bands): 1.7 min on 16 vCPUs (Intel Xeon).", "r²SCAN single point with independent-particle optics (16 atoms, 3×3×3 k-mesh, 176 bands, k·p interpolation between the k-points): 98 s on 4 vCPUs (Intel Xeon).", "Together these used 4.2 vCPU-hours."]}}